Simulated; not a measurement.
{"formula": "Pd8Au", "space_group": "I4/mmm", "property": "Bader charges", "method": {"name": "r²SCAN, with Bader's analysis of the density", "program": "our DFT code", "known_error": "In our tests on over 100 crystals, our DFT code's and VASP's mean charges of an element differed by 0.01 e in the median, and by about 0.3 e at most, in perchlorates, where our DFT code's match a calculation with all the electrons."}, "notes": ["A Bader charge is not an oxidation state: in a salt it's usually smaller, and in an alloy it also counts how the atoms share the space.", "Our own script averages the atoms' charges, and gives any maximum of the density on a bond between two like atoms of a non-metal or metalloid to those atoms.", "Electrons between the atoms, as in an electride, count as an atom's unless the density has a maximum there.", "The values leave out spin–orbit coupling."], "caution": "The crystal's structure or ground state is in some doubt; see the notes after the results.", "values": {"mean_charges_e": {"Pd": 0.02, "Au": -0.16}, "mean_basin_volumes_Å3": {"Pd": 15.0, "Au": 17.0}}, "structure": {"cell": {"a": 8.348, "c": 3.935}, "sites": [["Pd", "8h", 0.3318, 0.3318, 0], ["Pd", "8i", 0.3349, 0, 0], ["Au", "2a", 0, 0, 0]], "relaxed_in": "r²SCAN", "starting_structure": "a calculated one from the Alexandria database"}, "ground_state": {"method": "r²SCAN", "program": "our DFT code", "energy_above_hull_meV_per_atom": 7, "magnetic_order": "ferromagnetic"}, "notes_on_the_results": {"notes": ["The remaining notes are on the crystal's structure and ground state.", "DFT often gives a metal weak moments that the real one lacks, so this one's may not be real."]}, "run_times": {"this_property": ["Our DFT code, r²SCAN single point with Bader charges (9 atoms, 648 k-points, spin-polarised): 1.7 min on 4 vCPUs (AMD EPYC)."]}}